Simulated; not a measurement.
{"formula": "Mg3Pd2Cu", "space_group": "Cmmm", "property": "orbital make-up of the electronic states", "method": {"name": "r²SCAN, with Löwdin's projections of the states", "program": "our DFT code", "known_error": "In our tests on 61 crystals, our DFT code and VASP agreed within 0.05 eV on a centre and 1 point on a share nine times in ten, but another choice of orbitals often changes a share by 10 to 60% of itself, and typically moves a centre by 0.1 eV, or by 0.3 for an early metal's d and 0.7 for a metal's p."}, "notes": ["Our DFT code projects the states on free atoms' orbitals, made orthogonal by Löwdin's method, and our own script averages over energy, so counts and shares are approximate.", "A shell's centre is the mean energy of the middle 80% of its filled states, over all its element's atoms, and its marks are the means around their 10% and 90% points. Its count includes its share of the bonds, so a formally empty shell has one too.", "Energies are from the Fermi level, and states are counted down to −12 eV. A shell may have gaps between its marks, so its centre is a mean and needn't be a level. Weight in a distant band can pull a mark far out, and the centre too.", "Densities of states are of both spins, and are converged to about 5%, except beside narrow peaks and in dips. Those at the Fermi level are averaged over about 0.1 eV, so beside a steep edge they take in its tail."], "caution": "Some of these results are doubtful; see the notes after them.", "structure": {"cell": {"a": 4.488, "b": 13.476, "c": 3.094}, "sites": [["Mg", "2a", 0, 0, 0], ["Mg", "4i", 0, 0.3329, 0], ["Pd", "4j", 0, 0.1647, 0.5], ["Cu", "2c", 0.5, 0, 0.5]], "relaxed_in": "r²SCAN", "starting_structure": "a calculated one from the Alexandria database"}, "values": {"filled_shells": {"Pd 4d": {"electrons_per_atom": 9.7, "centre_eV": -3.24, "lower_mark_eV": -4.4, "upper_mark_eV": -2.2}, "Cu 3d": {"electrons_per_atom": 9.9, "centre_eV": -3.06, "lower_mark_eV": -3.8, "upper_mark_eV": -2.5}}, "states_at_the_fermi_level_per_eV_per_atom": 0.33, "mean_states_per_eV_per_atom_in_ranges_from_the_fermi_level": {"−1.5 to 0 eV": 0.3, "−0.3 to 0 eV": 0.33, "0 to 0.3 eV": 0.33, "0 to 1.5 eV": 0.29}, "shares_at_the_fermi_level_percent": {"Pd 4d": 17, "Cu 3d": 3, "the rest": 80}, "states_at_the_fermi_level_per_eV_per_atom_of_its_element": {"Pd 4d": 0.17, "Cu 3d": 0.061}}, "ground_state": {"method": "r²SCAN", "program": "our DFT code", "energy_above_hull_meV_per_atom": 25, "magnetic_order": "none"}, "notes_on_the_results": {"notes": ["Within 1.5 eV of the Fermi level the density of states, per eV and atom and averaged over about 0.1 eV, is highest (0.37) at −0.80 eV. Within 1.5 eV of the Fermi level it is lowest (0.20) at −1.25 eV.", "The rest of the states lies in shells that aren't named, such as most elements' outer s, or in no orbital, as between the atoms. At the Fermi level it is so large that the named shells are a poor description. Most metals' empty p shells aren't projected on, so their neighbours' counts and shares take in part of that weight."]}, "run_times": {"this_property": ["Our DFT code, r²SCAN single point with density of states (6 atoms, 704 k-points, 5,376-point k-mesh for the density of states): 18 s on 16 vCPUs (AMD EPYC)."]}}